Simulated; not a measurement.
{"formula": "PbP7", "space_group": "P2_1/c", "property": "Seebeck coefficient against doping and temperature", "of": {"carriers": "holes"}, "method": {"name": "Boltzmann equation at a constant relaxation time, on r²SCAN's bands with spin–orbit coupling", "program": "The DFT code and BoltzTraP2 26.3.1", "known_error": "In our tests on 18 doped crystals with gaps under 1 eV in r²SCAN, it missed 76 measured coefficients by 24 μV/K in the median, and nine in ten by under 100. Our checks add no k-points between the lines that a note describes, so a value can occasionally be off by several times what they show, above all where many bands cross near an edge, as in a supercell."}, "notes": ["Each mass is that of one parabolic band with as many holes and the same conductivity or Seebeck coefficient. Those are of the holes alone, and count the undoped crystal's own among them.", "While one sign of carrier conducts, the coefficient depends on how the relaxation time changes with energy, and not on its length. The second set of values has scattering in proportion to the density of states, which in doped crystals missed measurements by more, nearly always falling short, and sometimes had the wrong sign.", "The highest power factor is sought among the dopings of 10¹⁷ to 10²¹ per cm³ that give the coefficient the carriers' own sign, and leave the Fermi level within 0.5 eV of the gap.", "Doping only moves the Fermi level in the static crystal's bands, which is crude at 10²¹ per cm³. Phonon drag and polarons are left out, and whether the crystal can be so doped or so heated isn't calculated.", "The remaining notes are on the crystal's structure and ground state.", "With spin–orbit coupling a gap in r²SCAN is usually too narrow, so it needn't be nearer the real one than the gap without."], "caution": "Some of these results are doubtful; see the notes after them.", "values": {"net_doping_per_cm3": [1e+18, 1e+19, 1e+20, 1e+21], "seebeck_coefficient_microvolt_per_K": {"300 K": [472, 280, 117, 19], "600 K": [573, 376, 190, 39], "900 K": [476, 423, 232, 60]}, "seebeck_coefficient_with_scattering_by_density_of_states_microvolt_per_K": {"300 K": [401, 213, 75, 7], "600 K": [507, 312, 136, 15], "900 K": [498, 366, 179, 24]}, "seebeck_coefficient_by_axis_microvolt_per_K": {"best conducting": {"300 K": [477, 284, 120, 24], "600 K": [579, 382, 196, 45], "900 K": [571, 431, 239, 63]}, "second": {"300 K": [466, 273, 108, -8], "600 K": [558, 362, 175, 2], "900 K": [258, 397, 211, 26]}, "third": {"300 K": [440, 251, 103, -7], "600 K": [536, 341, 153, 39], "900 K": [116, 378, 199, 128]}}, "conductivity_over_relaxation_time_1e18_per_ohm_m_s": {"300 K": [0.056, 0.56, 5.4, 40], "600 K": [0.053, 0.53, 5.1, 38], "900 K": [0.072, 0.49, 4.7, 34]}, "conductivity_over_relaxation_time_by_axis_1e18_per_ohm_m_s": {"best conducting": {"300 K": [0.12, 1.2, 12, 100], "600 K": [0.12, 1.2, 12, 96], "900 K": [0.16, 1.1, 11, 87]}, "second": {"300 K": [0.037, 0.37, 3.4, 18], "600 K": [0.032, 0.32, 3.0, 15], "900 K": [0.048, 0.28, 2.6, 14]}, "third": {"300 K": [0.01, 0.095, 0.75, 1.9], "600 K": [0.0075, 0.073, 0.63, 2.0], "900 K": [0.011, 0.058, 0.51, 2.5]}}, "undoped_seebeck_coefficient_microvolt_per_K": {"600 K": 323, "900 K": 280}, "undoped_seebeck_coefficient_with_scattering_by_density_of_states_microvolt_per_K": {"600 K": 605, "900 K": 454}, "undoped_seebeck_coefficient_by_axis_microvolt_per_K": {"best conducting": {"600 K": 714, "900 K": 541}, "second": {"600 K": -183, "900 K": -106}, "third": {"600 K": -327, "900 K": -274}}, "undoped_conductivity_over_relaxation_time_1e18_per_ohm_m_s": {"600 K": 0.0014, "900 K": 0.046}, "undoped_conductivity_over_relaxation_time_by_axis_1e18_per_ohm_m_s": {"best conducting": {"600 K": 0.0024, "900 K": 0.084}, "second": {"600 K": 0.0014, "900 K": 0.041}, "third": {"600 K": 0.00038, "900 K": 0.011}}, "undoped_carriers_of_each_sign_per_cm3": {"600 K": 1.8e+16, "900 K": 6.8e+17}, "fermi_level_below_the_valence_band_top_eV": {"300 K": [-0.07, -0.01, 0.09, 0.35], "600 K": [-0.21, -0.08, 0.06, 0.34], "900 K": [-0.34, -0.18, 0.01, 0.32]}, "conductivity_mass_in_electron_masses": {"300 K": [0.5, 0.51, 0.52, 0.7], "600 K": [0.53, 0.54, 0.55, 0.75], "900 K": [0.58, 0.58, 0.6, 0.82]}, "seebeck_mass_in_electron_masses": {"300 K": [0.85, 0.87, 0.94, 0.62], "600 K": [0.93, 0.93, 0.95, 0.65], "900 K": [0.91, 0.91, 0.91, 0.68]}, "highest_power_factor_over_relaxation_time_1e10_W_per_m_K2_s": {"300 K": 7.4, "600 K": 20, "900 K": 29}, "doping_at_that_power_factor_per_cm3": {"300 K": 1e+20, "600 K": 2e+20, "900 K": 2e+20}, "seebeck_coefficient_at_that_power_factor_microvolt_per_K": {"300 K": 113, "600 K": 144, "900 K": 166}, "gap_of_these_bands_eV": 0.89}, "structure": {"cell": {"a": 9.772, "b": 6.874, "c": 12.757, "beta": 122.73}, "sites": [["Pb", "4e", 0.1979, 0.0182, 0.4368], ["P", "4e", 0.0397, 0.098, 0.8213], ["P", "4e", 0.0507, 0.0857, 0.0868], ["P", "4e", 0.2648, 0.571, 0.4032], ["P", "4e", 0.2954, 0.5499, 0.6882], ["P", "4e", 0.3616, 0.0694, 0.8002], ["P", "4e", 0.4004, 0.0845, 0.0878], ["P", "4e", 0.4134, 0.1215, 0.361]], "relaxed_in": "r²SCAN", "starting_structure": "a calculated one from the Materials Project"}, "ground_state": {"method": "r²SCAN", "program": "dft", "energy_above_hull_meV_per_atom": 0, "magnetic_order": "none"}, "notes_on_the_results": {"notes": ["The undoped crystal's own electrons and holes change the coefficient by 10 μV/K or more up to 10¹⁸ per cm³ at 900 K, and the second set's often at heavier doping and lower temperature too. Those values hang on the gap, and on giving electrons and holes the same relaxation time. r²SCAN usually makes a gap too narrow. HSE06 gives these bands a gap of 1.21 eV.", "The bands have a gap of 0.89 eV, against a gap of 1.00 eV without spin–orbit coupling.", "Within 0.3 eV of their top, the valence bands have maxima at the zone-boundary point k = (0.5, 0, 0) (one valley). Here k is in the reciprocal axes of the conventional cell. Valleys with a barrier of under 15 meV between them count as one. Where two bands cross, the interpolation can make the crossing look like a valley.", "The sums count the calculated bands' states within 1.2 eV of the band edges, with BoltzTraP2's limit on the Fermi function's argument (fd._FD_XMAX) set to 60. For the second set, our script finds the mean squared velocity at each energy in bins of 0.005 meV, on up to eight randomly shifted k-meshes.", "BoltzTraP2 interpolated the bands from 527 k-points that symmetry leaves distinct, and misses further points near the edges by about 1 meV. The crystal's lattice planes lie up to 10.7 Å apart, so each k-point near a band edge was put on a line of 12 across the zone, at right angles to those planes. As a check, the sums were repeated with lines of half as many, and with a Fourier series that is smoother from one line to the next, each time with other random shifts. That changes the given tables of Seebeck coefficients and conductivities by 2% or less, with a coefficient's size taken as at least 86 μV/K and at most 500.", "The undoped values hang on the gap, and the coefficient above all on the assumption that electrons and holes have the same relaxation time. At 600 K they hold only for a perfect crystal, since a real one's defects can outnumber so few carriers. At 300 K so few carriers cross the gap that they aren't given.", "The values without an axis are for grains of all orientations side by side. In so low a symmetry the axes are the conductivity's principal ones, which are found anew at each doping and temperature. It can conduct under 5% as well along the third as it does at best, so the coefficient there is of little use, and a few carriers of the other sign can set it.", "The remaining notes are on the crystal's structure and ground state.", "Another structure of this formula, one built by analogy in space group P1, is large and not calculated here, and lies about 8 meV per atom below the crystal by learned potentials' estimate. That is too little for an estimate to count, so the energy above the hull may be too low. The estimate rests on a structure that a learned potential relaxed, and DFT didn't.", "Spin–orbit coupling narrows the gap in r²SCAN little, if at all. In our tests on such compounds of Pb, Bi or Po, that gap was typically 20 to 30% narrower than HSE06's, which may itself be too wide."]}, "run_times": {"this_property": ["r²SCAN+SOC single point with band energies, 4 runs (32 atoms, 18 k-points): from 74 s (bands at 21 k-points) to 4.5 min (bands at 134 k-points) on 16 vCPUs (Intel Xeon), summing to 11 min.", "r²SCAN+SOC single point with band energies, 2 runs (32 atoms, 18 k-points): 2.4 min (bands at 113 k-points) and 2.8 min (bands at 114 k-points) on 16 vCPUs (Intel Xeon).", "BoltzTraP2, band interpolation and Boltzmann transport, 3 runs (32 atoms, 19 bands): from 12 s (527 irreducible k-points) to 14 s (437 irreducible k-points) on 4 vCPUs (AMD EPYC), summing to 39 s.", "BoltzTraP2, band interpolation and search for valleys (32 atoms, 19 bands, 306 irreducible k-points): 2 s on 4 vCPUs (Intel Xeon).", "Together these used 4.4 vCPU-hours."]}}